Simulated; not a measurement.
{"formula": "Ru3Sn7", "space_group": "Im-3m", "property": "surface energy and work function", "of": {"face": "(1 1 0)", "terminations": ["Sn, with Ru at 1.03 Å beneath it as cut", "Ru, with Sn at 0.16 Å beneath it as cut"]}, "method": {"name": "r²SCAN on a slab", "program": "dft", "known_error": "In our r²SCAN tests, work functions were 0.2 eV too low on average and up to 0.7 (37 faces of 16 crystals), and five elements' mean surface energies within 21% of measurement; compounds' are untested."}, "notes": ["The surface stress is rough: in our test on one face of a metal, it went from 0.8 to 1.9 N/m with the mesh and the thickness.", "The slab's two sides differ, so its energy and stress are their means, and any pair of numbers is in the order of the terminations.", "The slab is bare and stoichiometric. A learned potential (PET-OMat) chose its cut and starting positions, from which r²SCAN relaxed it, with its middle held. A reconstruction may have been missed, and no other thickness was tried.", "The values leave out spin–orbit coupling."], "values": {"mean_surface_energy_J_per_m2": 1.19, "work_function_eV": [4.15, 4.34], "mean_tensile_surface_stress_averaged_over_directions_N_per_m": 0.9, "outer_atoms_move_out_from_slab_middle_A": [{"Sn": -0.18}, {"Ru": -0.17}]}, "structure": {"cell": {"a": 9.397}, "sites": [["Ru", "12e", 0.345, 0, 0], ["Sn", "12d", 0.25, 0, 0.5], ["Sn", "16f", 0.1606, 0.1606, 0.1606]], "relaxed_in": "r²SCAN", "starting_structure": "a measured one from the Crystallography Open Database", "slab": {"atoms": 40, "thickness_A": 13.3, "surface_cell": {"a": 8.14, "b": 8.14, "gamma": 109.5}}}, "ground_state": {"method": "r²SCAN", "program": "dft", "energy_above_hull_meV_per_atom": 0, "magnetic_order": "none"}, "notes_on_the_results": {"notes": ["The cut breaks 12.8 Ru–Sn (2.76 Å), 9.6 Sn–Sn (2.91 to 3.32 Å) and 3.2 Ru–Ru (2.91 Å) bonds per nm², for the two new faces together.", "Another cut of this face gives 1.14 J/m²."]}, "run_times": {"this_property": ["The learned potential PET-OMat, first guess at the structure, which DFT may not use (20 atoms): 13 s on 4 vCPUs (AMD EPYC).", "The learned potential PET-OMat, screening and relaxations of candidate slabs, 3 runs (at most 112 atoms): from 46 s (1 face) to 2.9 min (7 faces) on 16 vCPUs, summing to 4.5 min.", "r²SCAN relaxation in a fixed cell, 5 runs (cell with vacuum): from 43 s (40 atoms, 25 k-points, 6 steps) to 2.1 min (80 atoms, 12 k-points, 5 steps) on 16 vCPUs (AMD EPYC), summing to 6.7 min.", "r²SCAN single point, 9 runs: from 28 s (20 atoms, 490 k-points) to 3.3 min (20 atoms, 600 k-points) on 16 vCPUs (AMD EPYC), summing to 13 min.", "Together these used 6.5 vCPU-hours.", "These runs were for 5 cuts of its faces together."]}}